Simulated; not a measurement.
{"formula": "Sc3CoCu", "space_group": "Fmmm", "property": "orbital make-up of the electronic states", "method": {"name": "r²SCAN, with Löwdin's projections of the states", "program": "our DFT code", "known_error": "In our tests on 61 crystals, our DFT code and VASP agreed within 0.05 eV on a centre and 1 point on a share nine times in ten, but another choice of orbitals often changes a share by 10 to 60% of itself, and typically moves a centre by 0.1 eV, or by 0.3 for an early metal's d and 0.7 for a metal's p."}, "notes": ["Our DFT code projects the states on free atoms' orbitals, made orthogonal by Löwdin's method, and our own script averages over energy, so counts and shares are approximate.", "A shell's centre is the mean energy of the middle 80% of its filled states, over all its element's atoms, and its marks are the means around their 10% and 90% points. Its count includes its share of the bonds, so a formally empty shell has one too.", "Energies are from the Fermi level, and states are counted down to −12 eV, or −17 for Sc 3d. A shell may have gaps between its marks, so its centre is a mean and needn't be a level. Weight in a distant band can pull a mark far out, and the centre too.", "Densities of states are of both spins, and are converged to about 5%, except beside narrow peaks and in dips. Those at the Fermi level are averaged over about 0.1 eV, so beside a steep edge they take in its tail.", "The rest of the states lies in shells that aren't named, such as most elements' outer s, or in no orbital, as between the atoms. Most metals' empty p shells aren't projected on, so their neighbours' counts and shares take in part of that weight.", "The d shell of Sc is wide enough to take in part of the neighbours' states, so its weight in the filled states and at the Fermi level can be too high.", "The remaining notes are on the crystal's structure and ground state.", "r²SCAN puts the magnetic metals Cr, Fe and Co too low in energy beside many of their compounds, so one that has been made can seem unstable, most of all where that element is among its competing phases."], "caution": "The crystal's structure or ground state is in some doubt; see the notes after the results.", "structure": {"cell": {"a": 5.707, "b": 8.612, "c": 14.579}, "sites": [["Sc", "8i", 0, 0, 0.1952], ["Sc", "16m", 0, 0.1865, 0.3965], ["Co", "8f", 0.25, 0.25, 0.25], ["Cu", "8g", 0.2024, 0, 0]], "relaxed_in": "r²SCAN", "starting_structure": "a calculated one from the Alexandria database"}, "values": {"filled_shells": {"Sc 3d": {"electrons_per_atom": 1.9, "centre_eV": -1.61, "lower_mark_eV": -3.4, "upper_mark_eV": -0.2}, "Co 3d": {"electrons_per_atom": 8.0, "centre_eV": -1.79, "lower_mark_eV": -2.5, "upper_mark_eV": -1.0}, "Cu 3d": {"electrons_per_atom": 9.7, "centre_eV": -3.22, "lower_mark_eV": -3.8, "upper_mark_eV": -2.5}}, "states_at_the_fermi_level_per_eV_per_atom": 0.62, "mean_states_per_eV_per_atom_in_ranges_from_the_fermi_level": {"−1.5 to 0 eV": 0.89, "−0.3 to 0 eV": 0.72, "0 to 0.3 eV": 0.65, "0 to 1.5 eV": 1.15}, "shares_at_the_fermi_level_percent": {"Sc 3d": 66, "Co 3d": 9, "Cu 3d": 3, "the rest": 22}, "states_at_the_fermi_level_per_eV_per_atom_of_its_element": {"Sc 3d": 0.68, "Co 3d": 0.29, "Cu 3d": 0.098}}, "ground_state": {"method": "r²SCAN", "program": "our DFT code", "energy_above_hull_meV_per_atom": 74, "magnetic_order": "antiferromagnetic", "kind_of_order_is_decided_in_this_method": false}, "notes_on_the_results": {"notes": ["Within 1.5 eV of the Fermi level the density of states, per eV and atom and averaged over about 0.1 eV, is highest (1.60) at +1.20 eV. Within 1.5 eV of the Fermi level it is lowest (0.61) at −0.65 eV.", "The remaining notes are on the crystal's structure and ground state.", "The magnetic order is undecided, since the lowest states are too close to rank with confidence. DFT often gives a metal weak moments that the real one lacks, so this one's may not be real."]}, "run_times": {"this_property": ["Our DFT code, r²SCAN single point with density of states (10 atoms, 8×8×8 k-mesh, 15×15×15 k-mesh for the density of states, spin-polarised): 4.8 min on 16 vCPUs (AMD EPYC)."]}}